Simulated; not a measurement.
{"formula": "GdGa6", "space_group": "P4/nbm", "property": "electric field gradients and quadrupole couplings", "method": {"name": "r²SCAN", "program": "dft", "known_error": "In our tests on 74 crystals, none a known magnet or with a U, 83 quadrupole couplings lay typically 10% from the measured ones, but small ones can be far off, and in four salts with nearly degenerate d orbitals Fe's Mössbauer splittings were mostly 1.6 to 3 times too large."}, "notes": ["The gradients are for atoms at rest. Vzz is the tensor's principal value of largest size. A coupling is the size of eQVzz/h, for the isotope's tabulated quadrupole moment Q (Stone, IAEA, INDC(NDS)-0833, 2021). A site's number counts its element's sites in the structure's order.", "Spin–orbit coupling is left out, which can move the gradients at and beside Gd. In our tests it moved some heavy elements' by next to nothing, and Bi's in Bi₂Se₃ by over half.", "The gradient at Gd is less sure than the known error says: in our tests on three metals, Gd's was 0.4 to 1.6 times the measured one.", "The gradients are those of the magnetic state, whose order, uneven filling of the orbitals or slight distortion can give a site a gradient or an asymmetry that the structure's symmetry forbids. Where it makes a site's atoms differ, the largest is given. An NQR line leaves out the hyperfine field of that order, which would split it.", "The remaining notes are on the crystal's structure and ground state.", "r²SCAN can choose the wrong magnetic order in a metal."], "caution": "Some of these results are doubtful; see the notes after them.", "structure": {"origin_choice": 2, "cell": {"a": 5.948, "c": 7.541}, "sites": [["Gd", "2c", 0.75, 0.25, 0], ["Ga", "4g", 0.25, 0.25, 0.1612], ["Ga", "8m", 0.0591, 0.9409, 0.3488]], "relaxed_in": "r²SCAN", "starting_structure": "a calculated one from the Materials Project"}, "values": {"sites": {"Gd": {"Vzz_1e21_V_per_m2": -3.52, "asymmetry": 0.0, "isotope": "155Gd", "quadrupole_coupling_size_MHz": 108, "highest_NQR_line_MHz": 54.1}, "Ga1": {"Vzz_1e21_V_per_m2": -0.45, "asymmetry": 0.0, "Vzz_axis": "along c (towards a neighbouring Ga)", "isotope": "69Ga", "quadrupole_coupling_size_MHz": 1.86, "highest_NQR_line_MHz": 0.93}, "Ga2": {"Vzz_1e21_V_per_m2": -9.88, "asymmetry": 0.62, "Vzz_axis": "towards a neighbouring Ga", "isotope": "69Ga", "quadrupole_coupling_size_MHz": 40.8, "highest_NQR_line_MHz": 21.7}}}, "ground_state": {"method": "r²SCAN", "program": "dft", "energy_above_hull_meV_per_atom": 0, "magnetic_order": "antiferromagnetic"}, "notes_on_the_results": {"notes": ["By Löwdin's projections, Ga1's p orbital along the axis of Vzz holds 0.76 electrons, and the two across it 0.78 each on average; Ga2's p orbital along the axis of Vzz holds 0.77 electrons, and the two across it 0.58 each on average. These counts move charge from anions to cations, so they compare only between sites with like neighbours, and to about 0.03 electron. In our tests an imbalance of under 0.2 electron followed the gradient poorly.", "At Gd, a coarser mesh of k-points may change the gradient by up to a quarter, or by 0.04 × 10²¹ V/m² where it is small."]}, "run_times": {"this_property": ["r²SCAN single point with electric field gradients, 2 runs (14 atoms, spin-polarised): 96 s (720 k-points) and 3.0 min (360 k-points) on 16 vCPUs.", "r²SCAN single point (14 atoms, 432 k-points, spin-polarised): 86 s on 16 vCPUs (AMD EPYC).", "Together these used 97 vCPU-minutes."]}}